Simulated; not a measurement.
{"property": "binding of a point defect to a dislocation", "host": "C", "host_structure": "diamond-cubic", "dislocation": "Lomer edge dislocation", "burgers_vector": "1/2⟨110⟩, 2.52 Å long", "line": "⟨110⟩", "glide_plane": "{001}", "form": "5/7 ring (rings as seen along the line)", "defect": "Al in place of C", "series": ["Substitutes for C, and its vacancy, at the Lomer edge dislocation in diamond, by defect", "Al in place of C at the dislocations of diamond, by dislocation", "Substitutional Al at the Lomer edge dislocation in diamond-cubic elements, by host"], "definition": "The defect's energy in the perfect crystal less that at its best place found at the core, each over the same cell without it, so that a positive value means attraction. The defect is defined by the atoms added and removed, and may take any shape. The main value has the Fermi level at the middle of each method's own gap, and on each side the charge that HSE06 makes stable there, among those found. The cores' own bands keep their filling.", "cell": "A periodic cell of 560 atoms, 10.1 Å long along the line, has two straight dislocations of opposite sign. Each lies 12 Å from the nearest other, and the cell was strained to cancel its mean stress, except along the line. One dislocation takes the defect.", "method": "Plane-wave PAW DFT in our DFT code, at 0 K, with no vibrations or spin–orbit coupling. Every run has a cutoff of 330 eV (the middle of its fade, and below the program's default for many elements) and Gaussian smearing of 0.01 eV. r²SCAN relaxed the structures, at its own lattice. The values in HSE06 and a dielectric-dependent r²SCAN hybrid (17.3% exact exchange, which is 1/ε∞ in r²SCAN) are single points on those. Each supercell's energy follows our DFT code's search for lower electronic states, magnetic ones included. The reference is a perfect supercell of 576 atoms with the same length along the line. Forces are under 0.02 eV/Å, at the k-point (¼, ¼, ¼). Charged cells have Kumagai and Oba's correction, with r²SCAN's static permittivity (a mean of 5.8), and the two cells are aligned by the potential at the atoms farthest from the cores. A charge counts only where our own test finds its carriers bound to the defect, and not spread through the cell or along a core. A carrier that only a hybrid's own relaxation would trap is missed.", "search": "At the core the learned potential PET-MAD made 57 relaxations, from unlike sites and from random leaps. At each charge of the main search another learned potential relaxed 37 starts. DFT relaxed 4 structures: the lowest of those and some sites picked for their strain or bonding, and at other charges its own lowest. The perfect crystal was searched likewise, with 7 in DFT.", "known_errors": "This kind of calculation missed its small check against measurements. In Si, r²SCAN binds neutral O 44% and neutral B 90% more strongly than measured, and neutral Au 53% more weakly, though measurements average over sites. A weaker check of sites, mostly against images of nitride alloys, passed with 9 of 10: in eight cases in GaN, AlN and diamond (four from one experiment) r²SCAN puts the solute on the observed side of the core, as its size alone would, and in GaN it picks the dislocation that gathers more Al, but not the one that gathers more Mg. Binding energies in other hosts, and the charge levels, are unchecked. In 15 repeats, a cell with 1.8 times the atoms changed r²SCAN's binding by 0.025 eV (3%) on average, and by up to 0.08 eV (20%) for a charged dopant in GaAs. In 5, a longer line changed it by 0.016 eV (1%) on average. In 29 random cases, two searches from different seeds, one twice as wide and neither with exchanges of atoms, gave main values within 0.05 eV in 25. For a vacancy and an interstitial in SiC they differed by 0.6 and 0.7 eV (19 and 66%). In 6 cases the energy at some charge differed by over 0.1 eV, so the other charges and the levels are less sure. On 67 bindings in 14 semiconductors, r²SCAN in VASP differed by 0.024 eV (2%) on average, and at most by 0.18 eV (43%), for Cu in InP. That leaves out five in which VASP ended in another spin state, and those in which it gave no value. In 58 tests of r²SCAN, PBEsol and RPBE on small cells, these settings gave forces within 0.5% of those at 600 eV with the default cores.", "doubts": ["Some of these results are doubtful; see the notes after them."], "charge": {"at_the_core": -1, "in_the_perfect_crystal": -1}, "binding_energy_eV": {"r²SCAN": 6.0, "HSE06": 6.09, "dielectric-dependent r²SCAN hybrid": 6.14}, "agreement": "All find attraction. They span 0.14 eV, or 2% of their mean size.", "by_charge": {"+3": {"r²SCAN at the core": "not calculated", "r²SCAN in the perfect crystal": "leaves holes in a band"}, "+2": {"r²SCAN at the core": "not calculated", "r²SCAN in the perfect crystal": "leaves holes in a band"}, "+1": {"r²SCAN at the core": "not calculated", "r²SCAN in the perfect crystal": "4 C at 1.77–1.80 Å, 2.0 μB"}, "0": {"r²SCAN at the core": "4 C at 1.91–1.93 Å, 1.0 μB", "r²SCAN in the perfect crystal": "4 C at 1.77–1.81 Å, 1.0 μB", "binding_eV": {"r²SCAN": 6.0, "HSE06": 6.19}}, "−1": {"r²SCAN at the core": "4 C at 1.86–1.93 Å, 0.0 μB", "r²SCAN in the perfect crystal": "4 C at 1.77 Å, 0.0 μB", "binding_eV": {"r²SCAN": 6.0, "HSE06": 6.09}}}, "charge_levels": {"about": "Transitions between the charges that count, in eV above the perfect crystal's valence edge, so with no shallow, hydrogen-like ones. HSE06 has only the charges that r²SCAN makes stable in or near its gap, at the core or in the crystal. The core's are given only within the window in which the clean core stays neutral, as judged by the clean array's bands and by opening a bond to trap two carriers.", "r²SCAN": {"crystal's_gap": 4.38, "in_the_perfect_crystal": {"0/−1": 0.64}, "window": [0.05, 3.5], "at_the_core": {"0/−1": 0.64}, "binding_eV_with_the_Fermi_level_at_the_window's_ends": [6.0, 6.0]}, "HSE06": {"crystal's_gap": 5.29, "in_the_perfect_crystal": {"+1/0": 0.08, "0/−1": 0.92}, "window": [0.03, 4.49], "at_the_core": {"0/−1": 1.02}, "binding_eV_with_the_Fermi_level_at_the_window's_ends": [6.13, 6.09]}}, "by_place": {"about": "r²SCAN's binding at each unlike place that it relaxed, with the charge −1 there and in the perfect crystal. ", "columns": ["x from the core's middle (Å)", "y", "the clean site's volume (% over the crystal's)", "nearest atoms", "binding (eV)"], "rows": [[0.0, -1.4, 29.4, "4 C at 1.86–1.93 Å", 6.0], [6.4, -4.4, 0.6, "4 C at 1.77–1.78 Å", 0.24, "between the dislocations"], [0.0, 3.2, -14.0, "4 C at 1.71–1.72 Å", -4.43]]}, "structures_in_r²SCAN": {"about": "Of the main states. Atoms are given in Å from the guest, with z along the line, and at the core y normal to {001}. The crystal's nearest neighbours are 1.54 Å apart. A Löwdin charge depends on its basis, and suits only a comparison of the two places.", "clean_core": {"period_ang": 2.52, "in_5.03_ang_of_line": {"rings_of_3_4_5_or_7_atoms": {"5": 4, "7": 4}, "atoms_without_their_four_usual_neighbours": {}}, "shortest_and_longest_bonds_ang": {"C–C": [1.44, 1.79]}, "least_and_greatest_bond_angle_deg": [98, 129]}, "at_the_core": {"ang_from_the_core's_middle": 1.4, "side": "away from the extra half-plane (stretched)", "clean_site's_Voronoi_volume_percent_over_the_crystal's": 29.4, "clean_site's_neighbours": {"C": 4}, "electron's_potential_energy_at_the_clean_site_over_the_far_atoms'_eV": -0.71, "nearest_atoms": "4 C at 1.86–1.93 Å", "ang_off_its_site": 0.18, "host_atoms_that_moved_over_0.3_bonds": 0, "Lowdin_charge_e": 0.94, "moment_added_to_the_cell_muB": 0.0, "charge_correction_eV": 0.19, "atoms": ["Al 0.00 0.00 0.00", "C 0.00 -1.24 1.39", "C 0.00 -1.24 -1.39", "C -1.74 0.81 0.00", "C 1.74 0.81 0.00", "C 0.00 -0.23 2.54", "C 0.00 -0.23 -2.54", "C 1.82 1.63 1.26", "C -1.82 1.63 1.26", "C 1.82 1.63 -1.26", "C -1.82 1.63 -1.26"]}, "in_the_perfect_crystal": {"nearest_atoms": "4 C at 1.77 Å", "ang_off_its_site": 0.0, "host_atoms_that_moved_over_0.3_bonds": 0, "Lowdin_charge_e": 1.05, "moment_added_to_the_cell_muB": 0.0, "charge_correction_eV": 0.2, "atoms": ["Al 0.00 0.00 0.00", "C 0.84 -0.59 1.44", "C 0.84 -0.59 -1.44", "C -1.67 -0.59 0.00", "C 0.00 1.77 0.00", "C 0.02 -0.02 2.56", "C 0.02 -0.02 -2.56", "C -2.23 -0.02 1.27", "C -2.23 -0.02 -1.27", "C -0.73 2.11 1.27", "C -0.73 2.11 -1.27", "C 1.47 2.11 0.00", "C -1.50 -2.08 0.00", "C 2.22 -0.02 1.30", "C 2.22 -0.02 -1.30", "C 0.75 -2.09 1.30", "C 0.75 -2.09 -1.30"]}}, "notes_on_the_results": {"doubts": ["So whatever happens over about 5 Å from a core may owe more to the cell than to a lone dislocation."]}, "run_times": ["r²SCAN relaxation of the host alone in the dipole's cell, with a search for lower electronic states, in our DFT code (560 atoms): 339 s on 8 vCPUs (AMD EPYC).", "a search of a defect's sites and shapes, with the learned potential PET-MAD, 2 runs (560 to 576 atoms): 275 to 311 s each on 16 vCPUs (AMD EPYC, Intel Xeon).", "r²SCAN relaxation of the defect in the dipole's cell, with a search for lower electronic states, in our DFT code, 4 runs (560 atoms): 14 to 22 s each on one H100.", "relaxations with a learned potential, and not DFT, 8 runs (560 to 576 atoms): 7 to 14 s each on one shared H100.", "HSE06 single point of the defect in the dipole's cell, with a search for lower electronic states, in our DFT code, 2 runs (560 atoms): 22 to 23 s each on one H100.", "HSE06 single point of the host alone in the dipole's cell, with a search for lower electronic states, in our DFT code (560 atoms): 21 s on one H200.", "r²SCAN relaxation of carriers that the clean core traps, in the dipole's cell, with a search for lower electronic states, in our DFT code, 2 runs (560 atoms): 445 to 2,390 s each on 8 vCPUs (AMD EPYC).", "dielectric-dependent r²SCAN hybrid single point of the defect in the dipole's cell, with a search for lower electronic states, in our DFT code (560 atoms): 27 s on one H100.", "dielectric-dependent r²SCAN hybrid single point of the host alone in the dipole's cell, with a search for lower electronic states, in our DFT code (560 atoms): 33 s on one H200.", "r²SCAN relaxation of the host alone in the perfect supercell, with a search for lower electronic states, in our DFT code (576 atoms): 261 s on 8 vCPUs (AMD EPYC).", "r²SCAN relaxation of the defect in the perfect supercell, with a search for lower electronic states, in our DFT code, 3 runs (576 atoms): 409 to 3,984 s each on 8 vCPUs (AMD EPYC).", "r²SCAN relaxation of the defect in the perfect supercell, with a search for lower electronic states, in our DFT code, 4 runs (576 atoms): 15 to 99 s each on one H100.", "HSE06 single point of the defect in the perfect supercell, with a search for lower electronic states, in our DFT code, 3 runs (576 atoms): 22 to 104 s each on one H100.", "HSE06 single point of the host alone in the perfect supercell, with a search for lower electronic states, in our DFT code (576 atoms): 25 s on one H200.", "dielectric-dependent r²SCAN hybrid single point of the defect in the perfect supercell, with a search for lower electronic states, in our DFT code (576 atoms): 28 s on one H100.", "dielectric-dependent r²SCAN hybrid single point of the host alone in the perfect supercell, with a search for lower electronic states, in our DFT code (576 atoms): 42 s on one H200."]}